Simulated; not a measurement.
{"formula": "Cu3Ag", "space_group": "Pm-3m", "property": "dilute substitutional solute", "of": {"solute": "Y"}, "method": {"name": "r²SCAN supercell, relaxed in a fixed cell and corrected for its strain", "program": "dft", "known_error": "In pure non-magnetic metals, plain r²SCAN missed 22 measured heats of solution by 0.13 eV on average and up to 0.5, 32 changes of volume by 0.6 Å³ and up to 3.8, with transition metals' the worst, and 18 bindings with a vacancy by 0.07 eV and up to 0.2, and all three heats at saturation were 0.3 to 0.7 eV too high; no compound was checked."}, "notes": ["One atom of Y took the place of one of Ag or Cu in a supercell of 64 atoms that repeats every 10.5 Å, and the atoms were relaxed in the fixed cell. Each of two unlike sites was calculated.", "No site between the atoms was calculated. Each relaxation kept its starting symmetry, so a lower form with less would have been missed. Zero-point motion and the entropy of vibrations are left out."], "caution": "Some of these results are doubtful; see the notes after them.", "structure": {"cell": {"a": 3.727}, "sites": [["Cu", "3c", 0, 0.5, 0.5], ["Ag", "1a", 0, 0, 0]], "relaxed_in": "r²SCAN", "starting_structure": "an ordered model of a disordered alloy, made by putting other elements into a structure from the Materials Project or the Crystallography Open Database and relaxing it with the learned potential PET-OMat"}, "values": {"replaces": "Ag", "heat_of_solution_from_its_element_eV": 0.09, "chemical_potential_of_the_replaced_atom_for_that_heat_from_its_element_eV": 0.0, "heat_of_solution_at_saturation_eV": 1.43, "change_of_volume_Å3_per_solute_atom": 10.8}, "ground_state": {"method": "r²SCAN", "program": "dft", "energy_above_hull_meV_per_atom": 101, "magnetic_order": "none"}, "notes_on_the_results": {"notes": ["Its heat of solution on Ag is 0.09 eV, counted from hcp Y (space group P6_3/mmc, ferromagnetic in r²SCAN, unlike the real metal; the moments lower it by about 40 meV per atom). That is for the growth of the host that favours the solute most, with a chemical potential, counted from the element at 0 K, of 0.00 eV for Ag, in equilibrium with elemental Cu. It would be 0.33 eV on Cu, in the growth that favours each. At saturation the heat on Ag is 1.43 eV, with chemical potentials, counted from the elements at 0 K, of −1.34 eV for Y and 0.00 eV for Ag, in equilibrium with elemental Cu and solid YCu₄Ag (structure by analogy). That heat depends on how stable solid YCu₄Ag really is, for which only a predicted structure was used. The higher that is, the less dissolves. The host lies 101 meV per atom above its competing phases, which set the chemical potentials. Its own atoms' are on average that much higher, and one element's may be several times that, which would shift the heats.", "Relaxing moves the nearest atoms: 12 Cu by 0.08 Å outwards on average. By the cell's stress and the host's bulk modulus, each atom of Y would swell the crystal by 10.8 Å³, or 84% of a mean atom's volume. For the fixed cell's strain, 0.04 eV has been taken off its energy there. For so large a misfit, larger cells changed the heats by up to 0.2 eV in our tests. No moment was put on the solute.", "The remaining notes are on the crystal's structure and ground state.", "Another structure of this formula, one from OQMD in space group P4/nmm, lies 43 meV per atom below the crystal."]}, "run_times": {"this_property": ["Choice of a supercell: 3 s on 16 vCPUs (AMD EPYC).", "r²SCAN single point, 3 runs (4 atoms, 3,456 k-points): 8 to 23 s each on 4 vCPUs (AMD EPYC), summing to 40 s.", "r²SCAN single point, 4 runs (64 atoms): from 43 s (3×3×3 k-mesh, spin-polarised) to 1.8 min (6×6×6 k-mesh) on 16 vCPUs (AMD EPYC), summing to 4.5 min.", "r²SCAN relaxation in a fixed cell, 4 runs (64 atoms, 3×3×3 k-mesh): from 28 s (4 steps) to 47 s (5 steps) on 16 vCPUs (AMD EPYC), summing to 2.6 min.", "Together these used 2.0 vCPU-hours.", "Its runs, timed or not, include those on the perfect crystal, but not any shared ones behind its elements' energies and its competing phases."]}}